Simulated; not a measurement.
{"formula": "Ni2IrInB", "space_group": "P4/mmm", "property": "magnetic ground state among collinear orders", "method": {"name": "r²SCAN", "program": "dft", "known_error": "On metals of V to Ni other than oxides and halides in our tests, it told rightly whether a magnet has a net moment or is an antiferromagnet in 82 of 96, made strong magnets' net moments 14% too large on average, and gave moments to 13 of 22 that have no magnetic order. Its competing phases and elements may have used any of our builds. Put on one zero, their energies agreed within 0.13 meV per atom in nine of ten, but about one magnetic run in fifty ended in another state."}, "notes": ["The moments are spins alone, and a site's is that within a sphere whose radius is about 0.4 of its atom's shortest bond.", "The values with spin–orbit coupling rest on a further run, with no atom moved and the spins started along c. All the others leave it out.", "Plain r²SCAN's moments in the antiferromagnetic metals that we tested were about right where the measured ones are large, but 1 to 2 μB too high where those are about 2 μB or less. Plain r²SCAN also gives moments, small or large, to many metals that have no magnetic order."], "caution": "Some of these results are doubtful; see the notes after them.", "values": {"magnetic_order": "antiferromagnetic", "kind_of_order_is_decided_in_this_method": false, "net_moment_μB_per_formula_unit": 0.0, "site_moments_μB": {"Ni": [0.23, -0.23]}, "with_spin_orbit": {"sizes_of_spin_moments_μB": {"Ni": 0.25}}, "without_it_on_the_same_k_points": {"sizes_of_spin_moments_μB": {"Ni": 0.25}}, "list_of_orders": [{"order": "the ground state's order (spins opposed in all of the Ni–Ni pairs at 2.79 Å)", "energy_meV_per_magnetic_atom": -2.7}, {"order": "no moments", "energy_meV_per_magnetic_atom": 0}]}, "structure": {"cell": {"a": 3.95, "c": 4.05}, "sites": [["Ni", "2e", 0, 0.5, 0.5], ["Ir", "1a", 0, 0, 0], ["In", "1c", 0.5, 0.5, 0], ["B", "1b", 0, 0, 0.5]], "relaxed_in": "r²SCAN", "starting_structure": "a calculated one from the Alexandria database"}, "ground_state": {"method": "r²SCAN", "program": "dft", "energy_above_hull_meV_per_atom": 64}, "notes_on_the_results": {"notes": ["By their coarse meshes of k-points, the list's energies can be several meV off.", "The magnetic order is undecided, since the lowest states are too close to rank with confidence. The values are for one of them. Spins are opposed in all of the Ni–Ni pairs at 2.79 Å and in none at 3.95 Å. The spins form alternating (100) layers, 2.0 Å apart. Only some starts reach its moments, and DFT often gives such a metal moments that the real one lacks, so this one's may not be real.", "This is the lowest state found from eight collinear starts. The list's distances and energies, per Ni, are from rougher runs with fewer k-points, on the structure relaxed from parallel spins. With the two compared states relaxed and with the full k-points, this state lies 1.8 meV per Ni below the state without moments."]}}